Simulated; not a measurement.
{"formula": "LaCeOs2P2O2", "space_group": "P4mm", "property": "electric field gradients and quadrupole couplings", "method": {"name": "r²SCAN", "program": "dft", "known_error": "These runs use the DFT code's usual PAW data, as the ground state did."}, "notes": ["The gradients are for atoms at rest. Vzz is the tensor's principal value of largest size. A coupling is the size of eQVzz/h, for the isotope's tabulated quadrupole moment Q (Stone, IAEA, INDC(NDS)-0833, 2021). A site's number counts its element's sites in the structure's order.", "Spin–orbit coupling is left out, which can move the gradients at and beside Ce and Os. In our tests it moved some heavy elements' by next to nothing, and Bi's in Bi₂Se₃ by over half.", "We haven't compared a gradient at Os with measurement, so the known error doesn't cover it.", "The remaining notes are on the crystal's structure and ground state.", "r²SCAN leaves the 4f electron of trivalent Ce at the Fermi level, which can make an insulator a metal. A partly filled 4f shell has several states in r²SCAN, and a calculation can end in one that is up to 0.1 eV per atom above the lowest.", "r²SCAN can give a metal moments that are too large, or that the real one lacks, and can choose the wrong order."], "caution": "The crystal's structure or ground state is in some doubt; see the notes after the results.", "structure": {"cell": {"a": 4.048, "c": 8.276}, "sites": [["La", "1a", 0, 0, 0], ["Ce", "1b", 0.5, 0.5, 0.2937], ["Os", "2c", 0.5, 0, 0.6432], ["P", "1a", 0, 0, 0.5031], ["P", "1b", 0.5, 0.5, 0.7849], ["O", "2c", 0.5, 0, 0.1542]], "relaxed_in": "r²SCAN", "starting_structure": "a calculated one from the Open Quantum Materials Database"}, "values": {"sites": {"La": {"Vzz_1e21_V_per_m2": 0.92, "asymmetry": 0.45, "isotope": "139La", "quadrupole_coupling_size_MHz": 4.6, "highest_NQR_line_MHz": 0.965}, "Ce": {"Vzz_1e21_V_per_m2": null}, "Os": {"Vzz_1e21_V_per_m2": 24.0, "asymmetry": 0.01, "Vzz_axis": "along c", "isotope": "189Os", "quadrupole_coupling_size_MHz": 499, "highest_NQR_line_MHz": 250}, "P1": {"Vzz_1e21_V_per_m2": -3.25, "asymmetry": 0.05}, "P2": {"Vzz_1e21_V_per_m2": -3.11, "asymmetry": 0.02}, "O": {"Vzz_1e21_V_per_m2": -0.8, "asymmetry": 0.14, "isotope": "17O", "quadrupole_coupling_size_MHz": 0.496, "highest_NQR_line_MHz": 0.148}}}, "ground_state": {"method": "r²SCAN", "program": "dft", "energy_above_hull_meV_per_atom": null, "magnetic_order": "antiferromagnetic", "kind_of_order_is_decided_in_this_method": false}, "notes_on_the_results": {"notes": ["In 10²¹ V/m², Vzz comes out as −2.82 (asymmetry 0.74) at Ce. That isn't given as a value, since the f shell may be partly filled, and this calculation can't be relied on for which of its orbitals are filled.", "By Löwdin's projections in the DFT code, Os's d orbitals hold 7.27 electrons, and dxy + dx²−y² − (dxz + dyz)/2 − dz² is −0.28, with z along the axis of Vzz. These counts move charge from anions to cations, so they compare only between sites with like neighbours, and to about 0.03 electron. A positive imbalance makes Vzz more positive, but uneven p orbitals, which aren't counted, often outweigh it.", "At La, P1, P2 and O, a coarser mesh of k-points may change the gradient by up to a quarter, or by 0.04 × 10²¹ V/m² where it is small.", "The gradients are those of the magnetic state, whose order, uneven filling of the orbitals or slight distortion can give a site a gradient or an asymmetry that the structure's symmetry forbids. Where it makes a site's atoms differ, the largest is given. Vzz runs from +23.2 to +24.0 at Os and from −0.80 to −0.61 at O. An NQR line leaves out the hyperfine field of that order, which would split it.", "The remaining notes are on the crystal's structure and ground state.", "The magnetic order is undecided, since the lowest states are too close to rank with confidence.", "We don't give the energy above the hull, which is in doubt."]}, "run_times": {"this_property": ["r²SCAN single point with electric field gradients, 3 runs (16 atoms, 720 k-points, spin-polarised): 2.6 to 4.7 min each on 16 vCPUs (Intel Xeon), summing to 10 min.", "r²SCAN search for the lowest filling of the orbitals with electric field gradients (16 atoms, 720 k-points, spin-polarised): 24 min on 16 vCPUs (Intel Xeon).", "r²SCAN single point with electric field gradients on a coarser k-mesh as a check, 3 runs (16 atoms, 350 k-points, spin-polarised): 4.0 to 9.3 min each on 4 vCPUs (Intel Xeon), summing to 18 min.", "r²SCAN search for the lowest filling of the orbitals with electric field gradients on a coarser k-mesh as a check (16 atoms, 350 k-points, spin-polarised): 44 min on 4 vCPUs (Intel Xeon).", "r²SCAN single point (16 atoms, 350 k-points, spin-polarised): 2.0 min on 16 vCPUs (Intel Xeon).", "Together these used 14 vCPU-hours."]}}